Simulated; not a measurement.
{"material": "amorphous SiO₂/largely crystalline HfO₂ with an oxide layer of 75% Nb and 25% Sc", "family": "dipole layers between amorphous silica and largely crystalline hafnia", "design": {"dopant": "Sc", "codopant": "Nb", "share": 75}, "added_cations_1e14_per_cm2": {"Nb": 5.44, "Sc": 1.81}, "method": "Learned potentials made this structure. NEP89 quenched the two films, and PET-MAD relaxed them, and then, with every mass set to 25 u, melted the middle of the stack at 5000 K, held it at 3200 K for 4.5 ps, cooled it to 1400 K in 9 ps and then to 100 K, and relaxed it. r²SCAN at 500 eV (PAW, Γ point, dipole correction) then relaxed it for up to 12 steps, towards 0.12 eV/Å. Atoms tagged 0 stayed where the potentials put them, and those tagged 2 moved as one body. The undoped stacks' and crystalline oxides' values were calculated beforehand in the DFT code, with the same PAW files. A threshold shift is the vacuum step of a blank, which is the same stack with a layer of HfO₂, less this stack's.", "check_against_measurements": "This method missed its check: for six elements, differences between mean shifts were 0.32 V off, where 0.25 was allowed and predicting no change gives 0.44. That supports a large change's direction, and not its size. The other quantities are unchecked. No measured shift was compared for Nb. Measured with Sc alone, in other stacks: −0.05 V for a whole film of its oxide, with fixed charge taken out (Adachi et al., ECS Transactions 11(4), 157, 2007).", "limits": "There is no silicon channel, gate metal or fixed charge, and the layer was put at the interface by hand. The potentials have no explicit long-range electrostatics. PET-MAD's energies favour large dipoles more than r²SCAN's do, so it probably exaggerates differences between layers. The slab's free faces can set its gap. The melt's height is fixed by an assumed volume for each oxide, which the added thickness mostly repeats.", "note": "This is one small glass. Its step scatters from glass to glass by 0.6 to 1.2 V, depending on the layer, so only the mean of many is a prediction. A state's shares are as the DFT code divides it among the atoms, and another division would give other shares.", "zero_of_the_shifts": "The blank only adds HfO₂ to HfO₂, which should shift nothing, yet its vacuum step lies 0.26 ± 0.05 V from that of the stack with no layer, for an unknown cause. So the zero of these shifts is unsure by about that much, and those from the blank were mostly more negative than the measured ones. This layer's mean shift is negative from the blank and positive from the stack with no layer, so the calculation doesn't show which way it moves a threshold.", "threshold_shift_of_all_cells_V": {"mean": -0.205, "standard_error": 0.066, "cells": 126, "mean_from_the_stack_with_no_layer": 0.056}, "r2SCAN": {"vacuum_step_hafnia_less_silica_eV": -0.869, "slab_gap_eV": 3.127, "highest_filled_state_shares": {"O": 0.95, "Si": 0.0, "Hf": 0.05, "Nb": 0.0, "Sc": 0.0}, "lowest_empty_state_shares": {"O": 0.34, "Si": 0.01, "Hf": 0.01, "Nb": 0.63, "Sc": 0.0}, "threshold_shift_V": -0.097, "largest_force_left_eV_per_angstrom": 0.098, "dopants": {"Nb": {"effective_coordination_number": 4.91, "oxygen_bond_angstrom": 1.938, "share_of_its_oxygens_on_Si": 0.15, "share_of_its_oxygens_on_Hf": 0.54}, "Sc": {"effective_coordination_number": 5.29, "oxygen_bond_angstrom": 2.124, "share_of_its_oxygens_on_Si": 0.18, "share_of_its_oxygens_on_Hf": 0.45}}, "Si_O_Si_bridges": 44, "oxygens_on_one_Si": 8, "O_O_bonds": 0}, "HSE06_on_that_structure": {"vacuum_step_hafnia_less_silica_eV": -0.944, "slab_gap_eV": 4.228}, "structure_from_the_learned_potentials": {"cell_angstrom": [10.5, 10.5, 29.0], "elements": "O Si Si Si O O O Si O O O O O O O Si O O Si Si O O Si O O Si O O Si O Si O Si O Si O O O Si O O O O O Si Si O O O Si O O O O Si O O Si O O O O O Si O Si O Si Si Si O O O O Hf O O O Hf Hf O Hf O Hf Hf O O Hf O O O O Hf O O O O Hf Hf O O O Hf O O Hf O O O O Hf O Hf Hf O O Hf Hf Hf O O O O O O O O O Hf O O Hf Hf Hf Hf O O O O Hf O O O O Nb O Nb Sc O O O Nb Nb O Nb O O O O O O O O O O O Nb O O Sc", "tags": "00010101100101010011101101110001011110000001000010010101011110101100010112121211111222221212111212222222112122211212121121221211112122121122211111111111111111111111111111", "positions_angstrom": [[7.743, 0.365, 5.351], [9.655, 6.299, 7.97], [7.18, 1.645, 6.226], [8.438, 6.62, 10.822], [1.966, 5.513, 5.553], [2.768, 3.868, 9.556], [10.245, 7.582, 7.185], [2.46, 9.252, 10.082], [0.456, 3.794, 13.345], [6.762, 8.245, 5.157], [7.498, 1.3, 7.804], [2.291, 0.322, 10.563], [8.402, 5.485, 7.319], [5.856, 9.926, 12.009], [0.429, 5.288, 7.891], [9.999, 10.428, 12.179], [3.124, 0.401, 6.578], [3.268, 7.054, 7.315], [0.625, 3.531, 15.01], [3.373, 4.353, 10.989], [7.297, 5.47, 10.592], [9.973, 4.476, 5.6], [5.729, 5.719, 10.693], [5.3, 6.762, 11.9], [5.882, 6.712, 7.144], [1.381, 8.089, 12.497], [7.576, 7.98, 11.009], [7.31, 10.251, 9.885], [1.796, 0.036, 7.447], [5.55, 1.588, 6.027], [4.544, 6.226, 7.902], [0.48, 9.366, 12.907], [3.195, 3.532, 7.994], [9.312, 6.722, 9.474], [10.398, 2.772, 12.185], [10.348, 1.327, 12.905], [7.174, 0.082, 16.802], [1.057, 1.199, 8.342], [6.973, 10.341, 8.353], [4.412, 6.795, 5.017], [4.245, 4.676, 7.52], [9.366, 8.758, 5.165], [4.045, 2.17, 8.103], [5.008, 4.298, 10.876], [7.913, 9.271, 5.746], [8.308, 4.665, 5.922], [7.144, 5.593, 5.118], [2.264, 9.379, 8.493], [2.958, 5.941, 11.223], [2.872, 6.86, 5.738], [5.365, 10.351, 7.995], [4.991, 6.406, 9.422], [7.734, 9.245, 7.394], [3.843, 8.51, 10.474], [6.051, 6.814, 5.532], [0.687, 2.565, 10.767], [7.751, 3.126, 5.896], [7.261, 9.512, 11.304], [5.654, 9.233, 18.399], [3.114, 3.471, 12.336], [0.966, 6.852, 13.38], [1.903, 3.441, 6.982], [9.265, 6.302, 12.121], [0.908, 4.65, 6.459], [1.399, 8.25, 10.862], [3.806, 7.311, 11.593], [0.64, 10.018, 6.476], [0.274, 8.526, 5.985], [4.538, 0.976, 7.145], [0.96, 1.127, 10.0], [1.712, 7.989, 5.347], [10.257, 0.159, 10.568], [4.172, 8.994, 16.111], [2.068, 5.707, 22.162], [0.103, 2.336, 19.446], [10.041, 2.212, 21.955], [5.972, 0.461, 20.392], [2.069, 9.208, 22.164], [4.677, 2.234, 19.881], [4.707, 5.653, 19.836], [3.11, 6.29, 16.824], [10.326, 5.571, 19.84], [7.362, 7.767, 16.95], [3.535, 9.206, 23.562], [6.199, 0.464, 22.46], [7.314, 2.215, 22.162], [4.786, 5.713, 21.978], [6.199, 7.462, 22.46], [10.493, 7.743, 17.901], [4.83, 0.46, 23.934], [7.502, 4.11, 16.781], [7.645, 3.964, 23.979], [7.245, 7.573, 18.887], [8.376, 9.241, 19.389], [1.322, 5.572, 18.428], [7.312, 9.213, 22.165], [6.189, 2.253, 18.55], [3.534, 2.206, 23.562], [8.791, 2.212, 23.543], [10.084, 7.462, 23.909], [7.643, 0.465, 23.978], [10.04, 5.711, 21.955], [3.533, 5.707, 23.56], [4.786, 9.212, 21.979], [10.137, 10.157, 17.502], [10.498, 9.255, 19.494], [2.386, 7.456, 23.978], [0.937, 3.946, 20.415], [2.387, 3.957, 23.978], [4.83, 7.458, 23.935], [0.955, 0.457, 22.443], [6.027, 4.031, 20.382], [8.994, 1.022, 16.306], [0.954, 3.957, 22.44], [8.805, 1.583, 18.387], [2.386, 0.456, 23.983], [7.357, 4.044, 18.703], [8.791, 5.711, 23.542], [6.174, 5.091, 15.708], [5.52, 6.996, 15.36], [10.085, 3.958, 23.911], [0.322, 5.008, 15.541], [10.082, 0.462, 23.91], [4.83, 3.96, 23.936], [0.612, 7.452, 20.329], [4.787, 2.214, 21.979], [3.482, 7.2, 19.381], [6.442, 9.662, 14.553], [4.138, 9.289, 19.785], [5.873, 7.423, 20.37], [2.069, 2.206, 22.164], [9.797, 5.95, 14.031], [0.954, 7.458, 22.44], [8.79, 9.211, 23.542], [7.183, 0.396, 18.78], [7.313, 5.712, 22.163], [5.723, 4.036, 13.928], [1.285, 2.76, 17.989], [7.644, 7.461, 23.977], [6.199, 3.962, 22.461], [10.04, 9.212, 21.955], [0.594, 0.507, 20.24], [6.017, 5.716, 18.311], [9.176, 3.819, 19.469], [10.337, 8.7, 16.125], [9.331, 7.429, 15.211], [5.962, 0.691, 13.468], [3.464, 7.336, 15.106], [10.079, 2.46, 15.534], [3.416, 5.471, 14.12], [3.053, 8.068, 12.886], [1.997, 7.32, 17.973], [3.752, 3.726, 14.189], [2.133, 9.094, 18.825], [5.997, 8.885, 16.183], [3.727, 3.951, 19.137], [7.979, 4.884, 14.274], [2.19, 3.177, 15.316], [3.538, 0.663, 19.64], [7.526, 1.766, 14.513], [8.418, 10.098, 12.305], [8.876, 3.304, 12.01], [1.649, 8.228, 16.001], [4.492, 4.037, 16.121], [9.635, 10.112, 15.096], [6.421, 2.136, 12.241], [7.492, 3.232, 13.336], [8.459, 6.109, 19.287], [4.472, 1.462, 14.067], [2.572, 4.143, 17.397]]}, "structure_after_r2SCAN": {"cell_angstrom": [10.5, 10.5, 29.0], "elements": "O Si Si Si O O O Si O O O O O O O Si O O Si Si O O Si O O Si O O Si O Si O Si O Si O O O Si O O O O O Si Si O O O Si O O O O Si O O Si O O O O O Si O Si O Si Si Si O O O O Hf O O O Hf Hf O Hf O Hf Hf O O Hf O O O O Hf O O O O Hf Hf O O O Hf O O Hf O O O O Hf O Hf Hf O O Hf Hf Hf O O O O O O O O O Hf O O Hf Hf Hf Hf O O O O Hf O O O O Nb O Nb Sc O O O Nb Nb O Nb O O O O O O O O O O O Nb O O Sc", "tags": "00010101100101010011101101110001011110000001000010010101011110101100010112121211111222221212111212222222112122211212121121221211112122121122211111111111111111111111111111", "positions_angstrom": [[7.743, 0.365, 5.351], [9.655, 6.299, 7.97], [7.18, 1.645, 6.226], [8.334, 6.595, 10.769], [1.966, 5.513, 5.553], [2.696, 3.855, 9.522], [10.245, 7.582, 7.185], [2.384, 9.231, 10.09], [0.237, 3.742, 13.282], [6.762, 8.245, 5.157], [7.498, 1.3, 7.804], [2.21, 0.296, 10.584], [8.402, 5.485, 7.319], [5.754, 9.88, 11.904], [0.429, 5.288, 7.891], [9.902, 10.367, 12.131], [3.124, 0.401, 6.578], [3.268, 7.054, 7.315], [0.384, 3.405, 14.941], [3.275, 4.331, 10.962], [7.209, 5.421, 10.589], [9.973, 4.476, 5.6], [5.644, 5.705, 10.695], [5.197, 6.716, 11.92], [5.882, 6.712, 7.144], [1.261, 8.044, 12.475], [7.42, 7.925, 10.888], [7.317, 10.266, 9.879], [1.796, 0.036, 7.447], [5.55, 1.588, 6.027], [4.544, 6.226, 7.902], [0.41, 9.351, 12.892], [3.195, 3.532, 7.994], [9.266, 6.7, 9.463], [10.205, 2.72, 12.106], [10.185, 1.284, 12.842], [6.843, 0.07, 16.69], [1.057, 1.199, 8.342], [6.973, 10.341, 8.353], [4.412, 6.795, 5.017], [4.245, 4.676, 7.52], [9.366, 8.758, 5.165], [4.045, 2.17, 8.103], [4.908, 4.289, 10.851], [7.913, 9.271, 5.746], [8.308, 4.665, 5.922], [7.144, 5.593, 5.118], [2.264, 9.379, 8.493], [2.86, 5.918, 11.192], [2.872, 6.86, 5.738], [5.365, 10.351, 7.995], [4.952, 6.429, 9.424], [7.734, 9.245, 7.394], [3.754, 8.487, 10.504], [6.051, 6.814, 5.532], [0.554, 2.534, 10.722], [7.751, 3.126, 5.896], [7.171, 9.458, 11.252], [5.32, 9.196, 18.266], [2.955, 3.418, 12.258], [0.819, 6.84, 13.403], [1.903, 3.441, 6.982], [9.166, 6.316, 12.074], [0.908, 4.65, 6.459], [1.299, 8.221, 10.838], [3.709, 7.271, 11.599], [0.64, 10.018, 6.476], [0.274, 8.526, 5.985], [4.538, 0.976, 7.145], [0.891, 1.098, 9.989], [1.712, 7.989, 5.347], [10.188, 0.105, 10.524], [3.827, 8.899, 16.042], [1.64, 5.679, 22.042], [-0.285, 2.3, 19.339], [9.613, 2.183, 21.836], [5.559, 0.394, 20.26], [1.641, 9.179, 22.045], [4.309, 2.207, 19.747], [4.318, 5.638, 19.712], [2.781, 6.217, 16.8], [9.922, 5.528, 19.735], [7.049, 7.756, 16.835], [3.107, 9.178, 23.443], [5.771, 0.435, 22.341], [6.886, 2.186, 22.044], [4.359, 5.684, 21.859], [5.771, 7.433, 22.341], [10.114, 7.684, 17.786], [4.402, 0.432, 23.816], [7.2, 4.11, 16.69], [7.217, 3.935, 23.86], [6.87, 7.551, 18.772], [8.008, 9.211, 19.268], [0.945, 5.534, 18.348], [6.884, 9.184, 22.046], [5.87, 2.239, 18.471], [3.107, 2.177, 23.443], [8.364, 2.183, 23.424], [9.656, 7.433, 23.79], [7.215, 0.436, 23.858], [9.612, 5.682, 21.836], [3.106, 5.678, 23.441], [4.358, 9.183, 21.86], [9.831, 10.083, 17.371], [10.12, 9.232, 19.375], [1.959, 7.427, 23.859], [0.536, 3.916, 20.3], [1.959, 3.928, 23.859], [4.402, 7.429, 23.816], [0.527, 0.428, 22.324], [5.624, 4.025, 20.267], [8.696, 0.932, 16.214], [0.527, 3.928, 22.321], [8.495, 1.478, 18.284], [1.958, 0.428, 23.864], [6.976, 4.083, 18.607], [8.364, 5.682, 23.423], [5.91, 5.061, 15.566], [5.196, 6.946, 15.261], [9.657, 3.93, 23.792], [0.143, 4.888, 15.502], [9.654, 0.433, 23.791], [4.402, 3.932, 23.817], [0.214, 7.418, 20.199], [4.36, 2.185, 21.86], [3.111, 7.205, 19.305], [6.091, 9.627, 14.457], [3.799, 9.283, 19.67], [5.486, 7.409, 20.253], [1.641, 2.177, 22.045], [9.636, 5.841, 13.964], [0.526, 7.429, 22.321], [8.362, 9.182, 23.424], [6.825, 0.373, 18.659], [6.886, 5.683, 22.044], [5.494, 4.004, 13.811], [0.871, 2.737, 17.864], [7.217, 7.433, 23.858], [5.771, 3.934, 22.342], [9.612, 9.183, 21.836], [0.206, 0.475, 20.138], [5.636, 5.728, 18.197], [8.776, 3.77, 19.367], [10.0, 8.605, 16.011], [9.041, 7.278, 15.118], [5.713, 0.665, 13.36], [3.121, 7.225, 15.063], [9.787, 2.361, 15.406], [3.126, 5.365, 14.07], [2.922, 8.008, 12.878], [1.623, 7.283, 17.906], [3.513, 3.624, 14.147], [1.74, 9.062, 18.714], [5.651, 8.84, 16.081], [3.357, 3.922, 19.005], [7.789, 4.811, 14.137], [1.942, 3.018, 15.231], [3.182, 0.644, 19.438], [7.248, 1.719, 14.376], [8.347, 9.953, 12.264], [8.681, 3.218, 11.902], [1.32, 8.144, 15.948], [4.261, 3.976, 16.007], [9.268, 10.004, 14.983], [6.173, 2.098, 12.108], [7.247, 3.186, 13.19], [8.059, 6.058, 19.165], [4.214, 1.427, 13.948], [2.17, 4.119, 17.303]]}, "run_times": ["melt and quench of 2 cells with the learned potential PET-MAD, 64 runs (170 atoms): 2,147 to 6,907 s each on 4 vCPUs (AMD EPYC, Intel Xeon).", "r²SCAN relaxation, 126 runs (170 atoms): 148 to 974 s each on 16 vCPUs (AMD EPYC, Intel Xeon).", "HSE06 single point, 4 runs (170 atoms): 543 to 800 s each on 16 vCPUs (AMD EPYC, Intel Xeon)."]}